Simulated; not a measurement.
{"formula": "Th5Sn3", "space_group": "P6_3/mcm", "property": "orbital make-up of the electronic states", "method": {"name": "r²SCAN, with Löwdin's projections of the states", "program": "our DFT code", "known_error": "In our tests on 61 crystals, our DFT code and VASP agreed within 0.05 eV on a centre and 1 point on a share nine times in ten, but another choice of orbitals often changes a share by 10 to 60% of itself, and typically moves a centre by 0.1 eV, or by 0.3 for an early metal's d and 0.7 for a metal's p."}, "notes": ["Our DFT code projects the states on free atoms' orbitals, made orthogonal by Löwdin's method, and our own script averages over energy, so counts and shares are approximate.", "A shell's centre is the mean energy of the middle 80% of its filled states, over all its element's atoms, and its marks are the means around their 10% and 90% points. Its count includes its share of the bonds, so a formally empty shell has one too.", "Energies are from the Fermi level, and states are counted down to −12 eV, or −17 for Th 6d, Sn 5s and Sn 5p. A shell may have gaps between its marks, so its centre is a mean and needn't be a level. Weight in a distant band can pull a mark far out, and the centre too.", "Densities of states are of both spins, and are converged to about 5%, except beside narrow peaks and in dips. Those at the Fermi level are averaged over about 0.1 eV, so beside a steep edge they take in its tail.", "The rest of the states lies in shells that aren't named, such as most elements' outer s, or in no orbital, as between the atoms. Most metals' empty p shells aren't projected on, so their neighbours' counts and shares take in part of that weight.", "The d shell of Th is wide enough to take in part of the neighbours' states, so its weight in the filled states and at the Fermi level can be too high.", "The f shell of Th is empty in the free atom, so its count is mixed in from other states, and its weight in the filled states and at the Fermi level depends much on the projection.", "These states are calculated without spin–orbit coupling, which would split Sn 5p, Th 5f and Th 6d."], "caution": "The crystal's structure or ground state is in some doubt; see the notes after the results.", "structure": {"cell": {"a": 9.444, "c": 6.482}, "sites": [["Th", "4d", "1/3", "2/3", 0], ["Th", "6g", 0.2553, 0, 0.25], ["Sn", "6g", 0.6137, 0, 0.25]], "relaxed_in": "r²SCAN", "starting_structure": "a measured one from the Crystallography Open Database"}, "values": {"filled_shells": {"Th 6d": {"electrons_per_atom": 2.9, "centre_eV": -1.56, "lower_mark_eV": -5.0, "upper_mark_eV": -0.3}, "Th 5f": {"electrons_per_atom": 0.4, "centre_eV": -1.16, "lower_mark_eV": -3.5, "upper_mark_eV": -0.2}, "Sn 5s": {"electrons_per_atom": 1.3, "centre_eV": -7.28, "lower_mark_eV": -7.9, "upper_mark_eV": -5.5}, "Sn 5p": {"electrons_per_atom": 2.7, "centre_eV": -2.06, "lower_mark_eV": -3.5, "upper_mark_eV": -0.7}}, "states_at_the_fermi_level_per_eV_per_atom": 0.55, "mean_states_per_eV_per_atom_in_ranges_from_the_fermi_level": {"−1.5 to 0 eV": 1.04, "−0.3 to 0 eV": 0.81, "0 to 0.3 eV": 0.49, "0 to 1.5 eV": 1.34}, "shares_at_the_fermi_level_percent": {"Th 6d": 67, "Th 5f": 19, "Sn 5p": 8, "the rest": 5}, "states_at_the_fermi_level_per_eV_per_atom_of_its_element": {"Th 6d": 0.59, "Th 5f": 0.17, "Sn 5s": 0.006, "Sn 5p": 0.11}}, "ground_state": {"method": "r²SCAN", "program": "our DFT code", "energy_above_hull_meV_per_atom": 10, "magnetic_order": "none"}, "notes_on_the_results": {"notes": ["Within 1.5 eV of the Fermi level the density of states, per eV and atom and averaged over about 0.1 eV, is highest (2.83) at the upper end of that range. Within 1.5 eV of the Fermi level it is lowest (0.46) at +0.10 eV.", "The remaining notes are on the crystal's structure and ground state.", "Learned potentials relaxed some other structures of this formula and put them higher, and DFT didn't calculate them, so one may still be lower."]}, "run_times": {"this_property": ["Our DFT code, r²SCAN single point with density of states (16 atoms, 150 k-points, 640-point k-mesh for the density of states): 47 s on 16 vCPUs (AMD EPYC)."]}}